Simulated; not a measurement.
{"formula": "CaZnSi2O6", "space_group": "C2/c", "property": "elastic stiffness", "method": {"name": "r²SCAN, from the stresses under strains of about 1% with the atoms relaxed, at 0 K", "program": "dft", "known_error": "In our tests of r²SCAN on semiconductors and insulators without moments, the bulk modulus was typically 6% from the measured one (167 crystals), and the shear modulus 4%, mostly too high (57)."}, "notes": ["The constants are the independent ones, in Voigt's notation, with x along a and y in the plane of a and b.", "The first three moduli are a polycrystal's, as Hill's means of Reuss's and Voigt's bounds, and they give the sound speeds and the Debye temperature. The hydrostatic bulk modulus is a single crystal's, in the limit of zero pressure. The minimum conductivity is Cahill's estimate of what vibrations alone would carry in the same solid fully disordered, at high temperature, and isn't the crystal's.", "An elastically stable crystal can still have unstable vibrations.", "The remaining notes are on the crystal's structure and ground state.", "A crystal with this formula and space group has been made, but this one began from another, predicted structure, and needn't have the same arrangement of atoms.", "The gap in r²SCAN is typically 20 to 30% too narrow, by our tests."], "structure": {"cell": {"a": 9.942, "b": 9.827, "c": 5.454, "beta": 110.84}, "sites": [["Ca", "4e", 0, 0.1089, 0.25], ["Zn", "4e", 0, 0.7638, 0.25], ["Si", "8f", 0.1952, 0.42, 0.1963], ["O", "8f", 0.1131, 0.2773, 0.1032], ["O", "8f", 0.1299, 0.0896, 0.6872], ["O", "8f", 0.1497, 0.4797, 0.4382]], "relaxed_in": "r²SCAN", "starting_structure": "a calculated one from the Alexandria database"}, "values": {"bulk_modulus_GPa": 91.1, "shear_modulus_GPa": 51.6, "young_modulus_GPa": 130, "poisson_ratio": 0.26, "elastically_stable": true, "elastic_constants_GPa": {"C11": 109, "C12": 65.3, "C13": 46.4, "C22": 135, "C23": 79.8, "C33": 284, "C44": 60.2, "C55": 47.9, "C66": 63.7, "C15": 21.1, "C25": 10.1, "C35": 22.0, "C46": 5.6}, "density_g_per_cm3": 3.44, "hydrostatic_bulk_modulus_GPa": 81.0, "bulk_modulus_bounds_GPa": [81.0, 101], "shear_modulus_bounds_GPa": [46.5, 56.8], "universal_anisotropy_index": 1.4, "bulk_over_shear_modulus": 1.76, "young_moduli_along_x_y_z_GPa": [72.1, 84.9, 231], "linear_compressibilities_along_x_y_z_per_TPa": [7.45, 3.1, 1.8], "longitudinal_sound_speed_km_per_s": 6.82, "transverse_sound_speed_km_per_s": 3.88, "mean_sound_speed_km_per_s": 4.31, "debye_temperature_K": 553, "minimum_lattice_thermal_conductivity_W_per_m_K": 1.5}, "measured": ["Measured: bulk modulus 109.6 GPa (single crystal, high-pressure single-crystal X-ray diffraction)."], "ground_state": {"method": "r²SCAN", "program": "dft", "energy_above_hull_meV_per_atom": 33, "magnetic_order": "none"}, "notes_on_the_results": {"notes": ["The remaining notes are on the crystal's structure and ground state.", "Another structure of this formula, a measured one (COD 2014614) in space group C2/c too but with its atoms arranged differently, lies 24 meV per atom below the crystal."]}, "run_times": {"this_property": ["r²SCAN relaxation in a fixed cell for the elastic constants, 9 runs (20 atoms, 75 k-points): from 7 s (4 steps) to 15 s (6 steps) on 16 vCPUs (AMD EPYC), summing to 1.9 min."]}}